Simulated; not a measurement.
{"formula": "CsAsF4", "space_group": "P2_1", "property": "piezoelectric response", "method": {"name": "r²SCAN, from the Berry phases and stresses of strained cells, the Born charges and the vibrations at Γ, at 0 K", "program": "dft", "known_error": "In our tests of r²SCAN on three crystals like wurtzite, d₃₃ was 2 to 20% from the measured one, and a soft crystal's coefficients, or those whose electrons' and atoms' parts largely cancel, can be much further off."}, "notes": ["The coefficients are the independent ones of one domain, in Voigt's notation, with x along a and y in the plane of a and b. e is for a held strain, and d for a free crystal. Both change sign in the inverted crystal.", "The remaining notes are on the crystal's structure and ground state.", "The gap of a halide in r²SCAN is typically 25 to 35% too narrow, by our tests."], "caution": "Some of these results are doubtful; see the notes after them.", "values": {"largest_longitudinal_e_C_per_m2": 0.23, "largest_longitudinal_d_pC_per_N": 12.1, "largest_shear_d_pC_per_N": 21.5, "size_of_hydrostatic_d_pC_per_N": 5.3, "largest_longitudinal_g_mV_m_per_N": 233, "largest_thickness_coupling_k2_percent": 5.3, "largest_shear_thickness_coupling_k2_percent": 5.1, "largest_clamped_film_e31f_C_per_m2": 0.21, "largest_harvesting_figure_GPa": 0.89, "e_C_per_m2": {"e14": -0.01, "e16": -0.1, "e21": -0.16, "e22": -0.23, "e23": 0.13, "e25": -0.02, "e34": 0.03, "e36": -0.06}, "d_pC_per_N": null, "elastic_constants_GPa": {"C11": 23.4, "C12": 13.1, "C13": 11.5, "C22": 21.3, "C23": 6.8, "C33": 30.5, "C44": 2.7, "C55": 5.9, "C66": 9.4, "C15": 2.3, "C25": -0.1, "C35": 5.5, "C46": -0.7}}, "structure": {"cell": {"a": 6.611, "b": 4.809, "c": 8.495, "beta": 111.87}, "sites": [["Cs", "2a", 0.0985, 0, 0.282], ["As", "2a", 0.4565, 1.0081, 0.8086], ["F", "2a", 0.1544, -0.0049, 0.6623], ["F", "2a", 0.233, 0.4756, 0.0892], ["F", "2a", 0.4529, 0.6437, 0.7804], ["F", "2a", 0.4963, 0.586, 0.3769]], "relaxed_in": "r²SCAN", "starting_structure": "a measured one from the Crystallography Open Database"}, "ground_state": {"method": "r²SCAN", "program": "dft", "energy_above_hull_meV_per_atom": 0, "magnetic_order": "none"}, "notes_on_the_results": {"notes": ["Strain coefficients, for a free crystal, as calculated but too unsure to count: d₁₄ = −7.5, d₁₆ = −11.2, d₂₁ = −4.1, d₂₂ = −11.9, d₂₃ = 10.7, d₂₅ = −12.7, d₃₄ = 8.1 and d₃₆ = −6.0 pC/N.", "The longitudinal e is largest in size along (x, y, z) = (0.34, 0.94, 0.06), at −0.23 C/m². Of that, +0.20 comes from the electrons with the atoms held, and −0.43 from the atoms' shifts, to which the vibration at 571 cm⁻¹ (79% F and 21% As, by kinetic energy) gives −0.35.", "A plate's most nearly longitudinal thickness vibration has a coupling k² of up to 5.3%, with the plate's normal along b. Along it, the static permittivity with the cell held is 5.2, and the stiffness against stretching is 21 GPa. A shear thickness vibration's k² is up to 5.1%, with the normal along (x, y, z) = (−0.20, 0.87, 0.45). Its motion is along (x, y, z) = (−0.36, −0.39, 0.85), with an e of 0.12 C/m² in size and a stiffness at zero field of 5.9 GPa. The static permittivity along that normal is 5.0.", "In a film that its substrate holds in the plane, the transverse coefficient e₃₁,f, which is the charge on its faces for a stretch in the plane, is up to 0.21 C/m² in size, with the film's normal along b. With that normal, e₃₁,f is +0.21 C/m² for a stretch along (x, y, z) = (−0.11, 0.00, 0.99), against −0.02 for one across that. Of the +0.21, −0.13 comes from the electrons with the atoms held, and +0.34 from the atoms' shifts, to which the vibration at 571 cm⁻¹ (79% F and 21% As, by kinetic energy) gives +0.24. The harvesting figure e₃₁,f²/ε is up to 0.89 GPa, with the normal along b, where the film's relative permittivity is 5.5.", "The strain coefficients d are too unsure to count one by one, since together they would change by more than a quarter with C₁₁, C₂₂, … C₆₆ each 1 GPa stiffer and the vibrations stiffer by their likely error. Most of that change comes from the elastic constants. The largest longitudinal d is less sensitive, and is 12.1 pC/N in size, with the field along (x, y, z) = (0.38, 0.92, 0.13). A plate's largest voltage coefficient g is less sensitive, and is 233 mV m/N in size, with the field along b. The largest shear coefficient is less sensitive, and is 21.5 pC/N in size, with the field along (x, y, z) = (−0.26, 0.84, 0.47). The hydrostatic coefficient, which is the polarisation that an equal pressure on all sides gives, is less sensitive, and is 5.3 pC/N in size. For a field along the polar axis, in whichever sense gives the larger result, the least of the three principal strain coefficients is −11.9 pC/N."]}, "run_times": {"this_property": ["r²SCAN DFPT Γ-point phonons, permittivity and Born charges with their ground state (12 atoms, 36 k-points, further k-points of its own for the field's response): 25 s on 16 vCPUs (AMD EPYC).", "r²SCAN single point with Berry-phase polarisation, 9 runs (12 atoms, 60 k-points): 12 to 21 s each on 4 vCPUs (AMD EPYC), summing to 2.6 min.", "Together these used 17 vCPU-minutes."]}}